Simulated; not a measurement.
{"formula": "PaGeV2O8", "space_group": "Cmm2", "property": "refractive index and optical absorption", "method": {"name": "r²SCAN+U by independent particles, moved to HSE06's gap, without excitons, local fields, phonons or spin–orbit coupling", "program": "dft", "known_error": "We have no test on magnets, and in our tests on 54 other crystals with direct gaps over 1.2 eV, it missed the refractive index measured below the gap by 3% on average."}, "notes": ["In a magnet one shift for all transitions is crude, and those within an ion's own shell, which colour many such crystals, are missing. If p, d or f levels of Pa form a band edge, spin–orbit coupling mixes them, which can brighten a weak or forbidden transition, though not one that parity forbids. r²SCAN+U misplaces the f levels of Pa, so the transitions from or to them are unreliable.", "HSE06 can hold up moments and open a false gap in a compound that is really a metal, as many with one d electron or a mixed valence are.", "The onsets share the error of HSE06's gap. In our tests on seven magnetic oxides of Ti or V, HSE06's gap was 0.9 to 2.2 eV wider than the measured one.", "Coordinates of k are in the reciprocal axes of the conventional cell.", "The remaining notes are on the crystal's structure and ground state.", "Few compounds of Pa have been made, so a missing competing phase is likelier than usual.", "In our tests on oxides, the gap in r²SCAN with a U missed measured ones by 0.5 eV on average, and was about as often too wide as too narrow.", "r²SCAN+U can choose the wrong magnetic order, or give one to a crystal that really has none.", "With a U, an order of the d orbitals can distort a crystal far more than it really does."], "caution": "The crystal's structure or ground state is in some doubt; see the notes after the results.", "values": {"refractive_index_at_long_wavelengths": 2.27, "electronic_permittivity": 5.17, "refractive_index_at_589_nm": 2.39, "refractive_index_at_589_nm_by_polarisation": {"along a": 2.4, "along b": 2.34, "along c": 2.43}, "birefringence_at_long_wavelengths": 0.075, "birefringence_at_589_nm": 0.087, "abbe_number": null, "onset_of_direct_absorption_at_1_per_μm_eV": 2.63, "onset_above_band_gap_eV": 0.64, "onset_of_direct_absorption_at_10_per_μm_eV": 2.76, "direct_absorption_at_589_nm_per_μm": 0, "efficiency_of_an_ideal_solar_cell_0.5_μm_thick_by_direct_absorption_percent": 6.5}, "structure": {"cell": {"a": 6.407, "b": 6.51, "c": 6.4}, "sites": [["Pa", "2a", 0, 0, 0], ["Ge", "2a", 0, 0, 0.4992], ["V", "2b", 0, 0.5, 0.269], ["V", "2b", 0, 0.5, 0.7174], ["O", "4d", 0.1967, 0, 0.2828], ["O", "4d", 0.2052, 0, 0.7175], ["O", "4e", 0, 0.2959, 0.5058], ["O", "4e", 0, 0.3176, 0.9901]], "relaxed_in": "r²SCAN+U (U = 1 eV on V)", "starting_structure": "a calculated one from the Alexandria database"}, "ground_state": {"method": "r²SCAN+U", "program": "dft", "energy_above_hull_meV_per_atom": 107, "magnetic_order": "ferrimagnetic"}, "notes_on_the_results": {"notes": ["Every transition is moved up by 1.23 eV, which makes the least direct gap 2.63 eV, as in HSE06. The band gap in HSE06 is 1.99 eV, and without a phonon or the flip of a spin nothing is absorbed between the two.", "The transition across r²SCAN+U's least direct gap, at a point near k = (0.55, 0.01, 0), is weak: its Kane energy 2|p|²/m is 0.01 eV, as a mean over polarisations (0.03 along a, 0.00 along b and 0.01 along c). No transition at that point up to 3.0 eV higher has a mean Kane energy of 1 eV.", "The polarisations' onsets lie close together: their spread, from where one reaches 1 per μm to where all do, is 0.04 eV.", "Up to 10 eV, the mean ε₂, smoothed by 0.1 eV, has peaks of 1.0 at 2.8 eV, 4.1 at 4.9 eV and 6.1 at 7.7 eV.", "The mean index rises by 0.1613 from 656 to 486 nm, for an Abbe number of 8.6, which doesn't count, since the crystal absorbs at or near those wavelengths.", "Sunlight (AM1.5G) offers 14.8 mA/cm² above the band gap of 1.99 eV, of which a film 500 nm thick on a mirror, with no reflection at its front, absorbs 4.3 by direct transitions. With only the radiative loss of a perfect absorber with that gap, a film's efficiency would be 6.5%.", "The remaining notes are on the crystal's structure and ground state.", "The crystal's relaxation began in space group Cmmm with 12 atoms in the primitive cell, and didn't keep that symmetry.", "Against the structure on which the magnetic orders were first compared, the lowest one's relaxation strains the crystal by up to 2.0% and shifts atoms by up to 0.06 Å."]}, "run_times": {"this_property": ["HSE06 single point with band energies (12 atoms, 64 k-points, bands at 4 k-points, spin-polarised): 2.5 min on 16 vCPUs (Intel Xeon).", "r²SCAN+U single point with independent-particle optics, 2 runs (12 atoms, 256 k-points, spin-polarised): 1.8 min (1 k-point for the optics, 38 empty bands) and 15 min (54 empty bands, k·p interpolation between the k-points) on 4 vCPUs (Intel Xeon).", "Together these used 1.8 vCPU-hours."]}}